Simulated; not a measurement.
{"formula": "Ni3BAs", "space_group": "C2/m", "property": "Bader charges", "method": {"name": "r²SCAN, with Bader's analysis of the density", "program": "our DFT code", "known_error": "In our tests on over 100 crystals, our DFT code's and VASP's mean charges of an element differed by 0.01 e in the median, and by about 0.3 e at most, in perchlorates, where our DFT code's match a calculation with all the electrons."}, "notes": ["Sites are numbered by element in the order of the structure's list, and are given only where an element's atoms differ by 0.05 e or more.", "A Bader charge is not an oxidation state: in a salt it's usually smaller, and in an alloy it also counts how the atoms share the space.", "Our own script averages the atoms' charges, and gives any maximum of the density on a bond between two like atoms of a non-metal or metalloid to those atoms.", "Electrons between the atoms, as in an electride, count as an atom's unless the density has a maximum there."], "values": {"mean_charges_e": {"Ni": 0.12, "B": -0.2, "As": -0.17}, "charges_of_unlike_sites_e": {"Ni1": 0.05, "Ni2": 0.19, "Ni3": 0.13}, "mean_basin_volumes_Å3": {"Ni": 10.7, "B": 6.7, "As": 15.5}}, "structure": {"cell": {"a": 12.136, "b": 3.067, "c": 5.988, "beta": 103.55}, "sites": [["Ni", "4i", 0.1026, 0, 0.1103], ["Ni", "4i", 0.2262, 0, 0.7697], ["Ni", "4i", 0.3914, 0, 0.5427], ["B", "4i", 0.2171, 0, 0.4171], ["As", "4i", 0.433, 0, 0.1843]], "relaxed_in": "r²SCAN", "starting_structure": "a calculated one from the Alexandria database"}, "ground_state": {"method": "r²SCAN", "program": "our DFT code", "energy_above_hull_meV_per_atom": 67, "magnetic_order": "none"}, "run_times": {"this_property": ["Our DFT code, r²SCAN single point with Bader charges (10 atoms, 972 k-points): 26 s on 16 vCPUs (AMD EPYC)."]}}